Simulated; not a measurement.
{"material": "PtGa₂", "family": "compounds of solder joints and wire bonds", "design": {"compound": "PtGa2", "pad": "Pt", "solder": "Ga"}, "formula": "PtGa2", "started_from": "a measured structure of the plain compound (Wyckoff, Crystal Structures, volume 1, 1963; Crystallography Open Database 9009033)", "space_group_of_that_start": "Fm-3m", "method": "r²SCAN, at 0 K, with the cell and atoms relaxed and without spin–orbit coupling", "check_against_measurements": {"summary": "For plain compounds the change of volume passed its check against diffraction, where differences between two missed by 1.6 percentage points (root mean square, 106 crystals), or 2.1 for those of Fe and Co (19). Differences in the heat missed calorimetry's by 11 kJ for each mole of atoms on 44 crystals, and by 9 on 8 of Fe and Co. Young's modulus was compared with measurements on 15, one of them calculated in another structure, while Fe₃Al, tried later, gave no value. The energy above rivals is unchecked.", "properties": {"change of volume": {"bar": "met", "least_change_taken_as_resolved": "2.2 percentage points"}, "heat of reaction": {"bar": "missed, with an error in a change of 11 kJ for each mole of atoms, against a bar of 8 and 27 for predicting no change", "least_change_taken_as_resolved": "11.1 kJ/mol of atoms"}, "Young's modulus": {"bar": "missed, with an error in a ratio of a factor of 1.33, against a bar of 1.22 and 1.58 for predicting no change", "least_change_taken_as_resolved": "34%"}}}, "warnings": "The compound is in the lowest of the ordered structures that were tried, which isn't always the one that is known, and it may form only when hot or under pressure. Most measured compounds of Cu, Ni, Fe and Co give out more heat than is calculated, so a positive heat needn't mean that one doesn't form. The rivals are the elements and a list of binary compounds, calculated in the same way, with no solid solutions or ternary compounds. Phonons aren't tested.", "volume_change_on_forming_from_the_solid_elements_percent": -2.71, "heat_of_formation_kJ_per_mole_of_atoms": -60.78, "energy_above_its_rivals_kJ_per_mole_of_atoms": -4.16, "rivals_lowest_mixture_by_shares_of_the_atoms": {"Pt2Ga3": 0.333, "Pt3Ga7": 0.667}, "largest_move_of_an_atom_on_relaxing_angstrom": 0.0, "largest_strain_of_the_cells_shape_percent": 0.0, "passes_the_test_of_stability": true, "test_of_stability": "On relaxing, no atom moves by over 0.6 Å and the cell's shape strains by at most 12%. The crystal also lies at most 5 kJ for each mole of atoms above its rivals, or, if the compound without additives already lies above its own rivals, at most 5 kJ more than that.", "volume_cubic_angstrom_per_atom": 17.406, "density_g_per_cm3": 10.638, "structure_before_relaxing": {"cell_angstrom": [[0.0, 2.9555, 2.9555], [2.9555, 0.0, 2.9555], [2.9555, 2.9555, 0.0]], "symbols": ["Pt", "Ga", "Ga"], "fractional_positions": [[0.0, 0.0, -0.0], [0.25, 0.25, 0.25], [0.75, 0.75, 0.75]]}, "structure_after_relaxing": {"cell_angstrom": [[0.0, 2.9666, 2.9666], [2.9666, 0.0, 2.9666], [2.9666, 2.9666, 0.0]], "symbols": ["Pt", "Ga", "Ga"], "fractional_positions": [[0.0, 0.0, -0.0], [0.25, 0.25, 0.25], [0.75, 0.75, 0.75]]}, "hill_moduli_GPa": {"young": 66.7, "bulk": 135.4, "shear": 23.5}, "elastic_constants_in_the_relaxed_structures_axes_GPa": [[156.7, 124.7, 124.7, -0.0, 0.0, 0.0], [124.7, 156.7, 124.7, -0.0, 0.0, 0.0], [124.7, 124.7, 156.7, 0.0, 0.0, 0.0], [-0.0, -0.0, 0.0, 30.4, 0.0, -0.0], [0.0, 0.0, 0.0, 0.0, 30.4, 0.0], [0.0, 0.0, 0.0, -0.0, 0.0, 30.4]], "elasticity": "Voigt order xx, yy, zz, yz, xz, xy, with engineering shears, from stresses under strains of about 1% with the atoms relaxed. The moduli are Hill's means for random grains.", "run_times": ["r²SCAN relaxation of the cell, 2 runs (3 atoms): 16 to 19 s each on 4 vCPUs (AMD EPYC).", "r²SCAN relaxation in a strained cell, 3 runs (3 atoms): 41 to 142 s each on 4 vCPUs (AMD EPYC).", "r²SCAN bands in the DFT code (3 atoms): 6 s on 16 vCPUs (AMD EPYC)."]}